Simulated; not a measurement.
{"title": "A matched pair for the selective deposition of Ru: Ru(tmm)(CO)₃, with BuCN as the inhibitor, on TiN(100) and on SiO₂", "precursor": "Ru(tmm)(CO)₃ [tricarbonyl(trimethylenemethane)ruthenium]", "inhibitor": "BuCN [pentanenitrile]", "series": ["Selective deposition: Ru(tmm)(CO)₃ [tricarbonyl(trimethylenemethane)ruthenium], after each inhibitor, on two surfaces. The first is bare TiN(100), and the second is amorphous SiO₂ with 4.1 OH per nm²"], "method": "Plane-wave PAW DFT, on periodic slabs. Learned potentials quenched any glass and proposed the poses and paths, and r²SCAN+rVV10 refined the lowest, so it gives the structures, bond lengths and charges. The other functionals' energies are single points on those structures, with hybrids only where the slab has a gap. A lower pose or path may exist, and only a few sorts of first reaction were searched. On a layer those were up to three sorts at what is left of the surface, and one attack on the inhibitor.", "known_errors": "Such calculations failed our test of whether they predict a measured selectivity. A kinetic rule, which we fixed beforehand, turned their energies into a call of growth on one surface, on the other, or with no selectivity. It was right for 22 of 50 published cases (44%), where always saying “no selectivity” is right for 25. Of the 25 selective cases it got 6 and had 3 backwards, and it called 9 of the other 25 selective. Where all the functionals agreed it was right for 19 of 38. On 24 further cases it got 11, as does that same guess. This tests the slabs, the energies and that rule together, and says nothing of any one energy's accuracy. The simpler comparisons of rates that are given here weren't tested themselves, and neither they nor the methods' agreement should be read as a forecast of whether or where a film grows. Each surface is one small, ideal patch, which is taken to stay as it is. A rate is that of the most reactive site that was found, however scarce, so a face with few such sites can seem as reactive as one with many. Steps, grain boundaries, dirt, later reactions, the precursor's decomposition in the gas and the growth of nuclei are left out, so a ratio of first steps' rates isn't a film's selectivity. This method's transition states missed our check against measurements: r²SCAN+rVV10 put 18 of 19, mostly of small molecules on silicon and metals, lower against the gas than experiments do, and was off by 0.38 eV on average (76% of their mean size, or 3.7 decades in a rate at 250 °C), and rev-vdW-DF2 by 0.30 eV (59%). A second check judged r²SCAN+rVV10's mean errors by pass marks that we fixed beforehand. Its measurements are mostly of small molecules, and its desorptions mostly of weakly bound ones, near 200 K. The 55 free-energy barriers to desorption from metals were 22% off, mostly too high, which passes, but is no better than guessing one value for all (rev-vdW-DF2 was 30% off, mostly too low, and misses). Without Au and Ag r²SCAN+rVV10's error is 32%, which would miss. The 31 on bare oxides and graphite were 18% off, which passes (rev-vdW-DF2 was 29% off, and misses). The 20 prefactors of desorption were 1.5 decades off, mostly too high, which only just passes, but is no better than guessing one value for all. The 16 free-energy barriers to a first reaction on metals were 26% off, mostly too low, which misses (rev-vdW-DF2 was 26% off, mostly too low, and misses). The 14 free-energy barriers to a layer's decomposition on metals were 51% off, mostly too high, which misses, and is no better than guessing one value for all (rev-vdW-DF2 was 50% off, and misses). The worst was four times too high, in a perfect layer that left its fragments no free site, and 3 more layers gave no value. The 10 chances that a precursor reacts at a collision were 4.2 decades off, too high in 8, which misses, and is no better than guessing one value for all (rev-vdW-DF2 was 4.0 decades off, too high in 8, and misses). About half of those references are our estimates from the dose that saturates a face, whereas the calculation is for its best site. The 12 chances that H₂ or CH₄ reacts at a collision with a metal were 1.6 decades off, too high in 12, which passes (rev-vdW-DF2 was 1.0 decades off, too high in 10, and passes). The 43 full layers' densities were 27% off, which misses. On metals the outcome was right for 42 of 43 molecules that react on heating, and 18 of 27 that leave whole, which misses. Another 5 of its slowest cases hadn't ended. No rate was checked for a precursor of Mo, Ru or Hf, on a native oxide, or for any precursor on a layer. The SiO₂ slab isn't in its lowest form. The values here count from the slab as it was prepared, unless they say otherwise.", "definitions": "Energies are electronic ones, in eV, with no zero-point term. A binding energy, a top and a reaction energy count from the surface and the molecule apart, and are negative where they lie lower. A reaction's top is its highest saddle, or what stands in for one, and its products may lie higher still. Its barrier is that top above the whole molecule's bound state, as it's given. No barrier was searched between that state and the gas or a path's start, so the desorption barrier is taken as the binding's size. A reaction's values are those of the site where its path was followed, and its product may lie lower at another. A table of the fastest reaction's rates takes each method's own fastest at each temperature. But on a layer each reaction's way in from the gas was followed too, and gives the top where it's the harder step. A star marks what is bound to the surface, and ·H a molecule or ligand that has taken up a hydrogen.", "rates": {"about": "Rates are by transition-state theory, from each named method's energies on r²SCAN+rVV10's structures, with a value for each temperature. The spread is the range of the methods' logarithms. rev-vdW-DF2 and optB88-vdW are close kin, so their agreement shows little. Gases are ideal, with their translation, rigid rotation, symmetry number and spin. Calculated vibrations are r²SCAN+rVV10's harmonic ones, of the whole molecule and of the surface's light atoms that it engages. A small imaginary one counts as real, and any under 50 cm⁻¹ is raised to that. Estimated vibrations come from a rule of ours, which turns a gas's rigid motions into soft vibrations and is fitted to calculated ones, so their prefactors are only typical ones. On 919 calculated states, most of them outside that fit, it misses the free energy's thermal part by 12% on average (about 13-fold in a rate at 280 °C), and by far more with bulky ligands, so it's shifted to match a like calculated state where there is one. For a bulky precursor that is bonded or reacting on an insulator's layer, that shift instead comes from fits of ours to how tightly its structure is held, made on about 4,000 calculated states. With each face left out in turn, they miss those states' thermal part by 5% on average (about threefold in a rate at 250 °C). They're less sure in the most crowded states, and at a top that is no saddle. On a conductor's layer the same fits are used, and are less sure, since they were made on insulators. They're corrected there by half of their mean miss on the clean face, for that precursor or else for others. Every site is taken to cover 0.2 nm², to match the calculated one, to ignore its neighbours and to trap each molecule that strikes it while it's empty. Desorption follows from that by detailed balance. “At once” marks a constant over kT/h, about 10¹³ s⁻¹, where this theory fails and no spread is given. A reaction's rate is how fast an unreacted site is converted for good, if that were its only reaction. A product can fall back until its by-product leaves, or until a further step uses it up, which is assumed to take a second. Only the time that a site spends unreacted is counted, so a rate can exceed that step's. An H atom that splits off an arriving molecule on a metal is assumed not to return. The rate includes the wait for a molecule, so it can't exceed the collisions, and methods that all reach that limit may still differ on the barrier. Tunnelling, other conformers and a weakly bound molecule's free gliding are left out, so the spread isn't the whole error. These are single steps on an ideal face, and not rates of growth.", "celsius": [150, 250, 350], "pressures_Pa": {"precursor": 10, "inhibitor": 100}}, "surfaces": {"TiN(100)": {"is": "bare TiN(100)", "work_function_eV": {"r²SCAN+rVV10": 2.79}}, "SiO₂": {"is": "amorphous SiO₂ with 4.1 OH per nm²", "note": "This is one patch of 1.5 nm² of one glass, whose sites differ from each other and from other patches'. It has strained small rings, and hollows about 5 Å deep.", "its_form_here": "These are the values of another form of the surface, 0.02 eV below the prepared one in r²SCAN+rVV10, to which it relaxed once a molecule was taken off.", "slab's_band_edges_from_the_vacuum_eV": {"r²SCAN+rVV10": {"highest_filled": -7.92, "lowest_empty": -1.73}, "HSE06-D3(BJ)": {"highest_filled": -8.86, "lowest_empty": -1.55}}}}, "precursor_on_the_clean_surfaces": {"TiN(100)": {"cell": "1.16 nm², 104 atoms before the gas, 3×3 k-points and 540 eV", "whole_molecule": {"held_by": "2 bonds between its C and the face's Ti and 3 bonds between its O and the face's Ti", "shortest_distances_Å": {"its C to the face's Ti": 2.13, "its O to the face's Ti": 2.13}, "its_most_stretched_bond": "C–O, by 8%", "bader_charge_of_the_bound_molecule_e": -1.15, "binding_energy_eV": {"r²SCAN+rVV10": -1.53, "rev-vdW-DF2": -1.04, "optB88-vdW": -1.26, "spread": "0.49 eV (32%)"}, "vibrations": "calculated", "desorption": {"log10_prefactor_per_second_at_250_C": 19.3, "log10_rate_constant_per_second": {"r²SCAN+rVV10": [1.7, 5.1, 7.4], "rev-vdW-DF2": [7.6, 9.9, 11.4], "optB88-vdW": [5.0, 7.8, 9.6], "spread": [5.9, 4.8, 4.0]}}}, "fastest_reaction_by_r²SCAN+rVV10_at_250_C": {"equation": "Ru(tmm)(CO)₃ → Ru(tmm)(CO)₂* + CO*", "doubts": ["Some of these results are doubtful; see the notes after them."], "sort": "scission of its Ru–CO bond", "lengths_at_its_top_Å": {"Ru–C, parting": 2.74}, "bader_charge_of_the_gas's_atoms_at_its_end_e": -1.15, "barrier_eV": {"r²SCAN+rVV10": 0.76, "rev-vdW-DF2": 0.74, "optB88-vdW": 0.69, "spread": "0.07 eV (9%)"}, "top_eV": {"r²SCAN+rVV10": -0.77, "rev-vdW-DF2": -0.3, "optB88-vdW": -0.57, "spread": "0.47 eV (61%)"}, "reaction_energy_eV": {"r²SCAN+rVV10": -1.75, "rev-vdW-DF2": -1.32, "optB88-vdW": -1.57, "spread": "0.43 eV (25%)"}, "vibrations": "calculated", "log10_prefactor_per_second_at_250_C": 13.1, "notes_on_the_results": {"doubts": ["By r²SCAN+rVV10 at 250 °C its product mostly falls back, so its rate rests on the assumed further step, and would be higher if that is quicker, as when its parts move apart on the metal or one of them desorbs.", "Its reaction energy is that of a lower form of the product, to which no way was calculated."]}}, "other_reactions": [{"equation": "Ru(tmm)(CO)₃ → RuC₇H₆O₃*, with new covalent bonds", "r²SCAN+rVV10": {"reaction_energy_eV": -1.32}, "notes_on_the_results": {"doubts": ["At 250 °C its product mostly falls back."]}}, {"equation": "Ru(tmm)(CO)₃ → C₇H₅O₃Ru* + H*, by C–H scission, with the H going to the face's N", "r²SCAN+rVV10": {"top_eV": 0.39, "reaction_energy_eV": 0.11}, "notes_on_the_results": {"doubts": ["At 250 °C its product mostly falls back."]}}]}, "SiO₂": {"cell": "1.45 nm², 101 atoms before the gas, 1×1 k-points and 540 eV", "whole_molecule": {"held_by": "1 hydrogen bond between its O and the face's H", "shortest_distances_Å": {"its O to the face's H": 2.04}, "bader_charge_of_the_bound_molecule_e": 0.04, "binding_energy_eV": {"r²SCAN+rVV10": -0.86, "rev-vdW-DF2": -0.73, "optB88-vdW": -1.06, "HSE06-D3(BJ)": -0.93, "ωB97M-V": -0.89, "spread": "0.33 eV (38%)"}, "vibrations": "calculated", "desorption": {"log10_prefactor_per_second_at_250_C": 17.6, "log10_rate_constant_per_second": {"r²SCAN+rVV10": [8.8, 10.5, 11.6], "rev-vdW-DF2": [10.3, 11.7, 12.7], "optB88-vdW": [6.3, 8.5, 9.9], "HSE06-D3(BJ)": [7.9, 9.8, 11.0], "ωB97M-V": [8.4, 10.2, 11.4], "spread": [4.0, 3.2, 2.8]}}}, "fastest_reaction_by_r²SCAN+rVV10_at_250_C": {"equation": "O–H* + Ru(tmm)(CO)₃ → O–Ru(CO)₃(tmm·H)*", "doubts": ["Some of these results are doubtful; see the notes after them."], "sort": "addition of the face's O–H to its tmm ligand and its Ru", "lengths_at_its_top_Å": {"O–H, parting": 1.51, "H–C, forming": 1.3, "Ru–O, forming": 3.41}, "bader_charge_of_the_gas's_atoms_at_its_end_e": 0.73, "barrier_eV": {"r²SCAN+rVV10": 1.03, "rev-vdW-DF2": 0.96, "optB88-vdW": 0.96, "HSE06-D3(BJ)": 1.05, "ωB97M-V": 1.02, "spread": "0.09 eV (9%)"}, "top_eV": {"r²SCAN+rVV10": 0.17, "rev-vdW-DF2": 0.24, "optB88-vdW": -0.1, "HSE06-D3(BJ)": 0.12, "ωB97M-V": 0.13, "spread": "0.34 eV (200%)"}, "reaction_energy_eV": {"r²SCAN+rVV10": -1.23, "rev-vdW-DF2": -1.05, "optB88-vdW": -1.39, "HSE06-D3(BJ)": -1.19, "ωB97M-V": -1.33, "spread": "0.34 eV (28%)"}, "vibrations": "calculated", "log10_prefactor_per_second_at_250_C": 12.0, "notes_on_the_results": {"doubts": ["By r²SCAN+rVV10 at 250 °C its product mostly falls back, so its rate rests on the assumed further step, and would be higher if that is quicker.", "Its reaction energy is that of a lower form of the product, to which no way was calculated."]}}, "other_reactions": [{"equation": "Ru(tmm)(CO)₃ → Ru(tmm)(CO)₂* + CO", "doubts": ["Some of these results are doubtful; see the notes after them."], "r²SCAN+rVV10": {"reaction_energy_with_the_by_product_in_the_gas_eV": 0.93}, "notes_on_the_results": {"doubts": ["Its saddle is very loose, or another motion's."]}}]}}, "inhibitor_on_the_clean_surfaces": {"TiN(100)": {"cell": "1.16 nm², 104 atoms before the gas, 3×3 k-points and 510 eV", "whole_molecule": {"held_by": "1 bond between its N and the face's Ti", "shortest_distances_Å": {"its N to the face's Ti": 2.2}, "bader_charge_of_the_bound_molecule_e": -0.12, "binding_energy_eV": {"r²SCAN+rVV10": -1.06, "rev-vdW-DF2": -0.92, "optB88-vdW": -1.05, "spread": "0.14 eV (13%)"}, "vibrations": "calculated", "desorption": {"log10_prefactor_per_second_at_250_C": 17.6, "log10_rate_constant_per_second": {"r²SCAN+rVV10": [6.0, 8.3, 9.7], "rev-vdW-DF2": [7.7, 9.6, 10.8], "optB88-vdW": [6.1, 8.3, 9.8], "spread": [1.3, 1.1]}}}, "fastest_reaction_by_r²SCAN+rVV10_at_250_C": {"equation": "BuCN → C₅H₈N* + H*, by C–H scission, on the face's metal atoms", "doubts": ["Some of these results are doubtful; see the notes after them."], "sort": "scission of one of its C–H bonds on the face's metal atoms", "lengths_at_its_top_Å": {"C–H, parting": 1.64}, "bader_charge_of_the_gas's_atoms_at_its_end_e": -1.21, "barrier_eV": {"r²SCAN+rVV10": 1.35, "rev-vdW-DF2": 1.42, "optB88-vdW": 1.43, "spread": "0.08 eV (6%)"}, "top_eV": {"r²SCAN+rVV10": 0.3, "rev-vdW-DF2": 0.5, "optB88-vdW": 0.38, "spread": "0.20 eV (67%)"}, "reaction_energy_eV": {"r²SCAN+rVV10": -1.05, "rev-vdW-DF2": -0.6, "optB88-vdW": -0.84, "spread": "0.45 eV (43%)"}, "vibrations": "calculated", "log10_prefactor_per_second_at_250_C": 12.6, "notes_on_the_results": {"doubts": ["By r²SCAN+rVV10 at 250 °C its H could return within a second, so its rate holds only if that H is carried off."]}}, "log10_rate_of_the_fastest_reaction_per_site_per_second": {"rev-vdW-DF2": [-4.6, -3.7, -3.0], "optB88-vdW": [-3.2, -2.5, -2.0]}, "other_reactions": [{"equation": "BuCN → C₅H₈N* + H*, by C–H scission, with the H going to the face's N", "r²SCAN+rVV10": {"reaction_energy_eV": -0.49}, "notes_on_the_results": {"doubts": ["At 250 °C its product mostly falls back."]}}]}, "SiO₂": {"cell": "1.45 nm², 101 atoms before the gas, 1×1 k-points and 540 eV", "whole_molecule": {"held_by": "2 hydrogen bonds between its N and the face's H", "shortest_distances_Å": {"its N to the face's H": 1.78}, "bader_charge_of_the_bound_molecule_e": 0.05, "binding_energy_eV": {"r²SCAN+rVV10": -1.25, "rev-vdW-DF2": -1.19, "optB88-vdW": -1.45, "HSE06-D3(BJ)": -1.32, "ωB97M-V": -1.25, "spread": "0.26 eV (21%)"}, "vibrations": "calculated", "desorption": {"log10_prefactor_per_second_at_250_C": 18.2, "log10_rate_constant_per_second": {"r²SCAN+rVV10": [4.6, 7.2, 9.0], "rev-vdW-DF2": [5.2, 7.7, 9.4], "optB88-vdW": [2.1, 5.2, 7.3], "HSE06-D3(BJ)": [3.7, 6.5, 8.3], "ωB97M-V": [4.6, 7.2, 8.9], "spread": [3.1, 2.5, 2.1]}}}, "fastest_reaction_by_r²SCAN+rVV10_at_250_C": {"equation": "O–H* + BuCN → O–(BuCN·H)*", "doubts": ["Some of these results are doubtful; see the notes after them."], "sort": "addition of the face's O–H across its C≡N bond", "lengths_at_its_top_Å": {"O–H, parting": 1.35, "H–N, forming": 1.16, "C–O, forming": 2.01}, "bader_charge_of_the_gas's_atoms_at_its_end_e": 0.2, "barrier_eV": {"r²SCAN+rVV10": 1.8, "rev-vdW-DF2": 1.73, "optB88-vdW": 1.91, "HSE06-D3(BJ)": 2.05, "ωB97M-V": 2.2, "spread": "0.47 eV (26%)"}, "top_eV": {"r²SCAN+rVV10": 0.55, "rev-vdW-DF2": 0.54, "optB88-vdW": 0.46, "HSE06-D3(BJ)": 0.73, "ωB97M-V": 0.95, "spread": "0.49 eV (89%)"}, "reaction_energy_eV": {"r²SCAN+rVV10": -0.51, "rev-vdW-DF2": -0.38, "optB88-vdW": -0.46, "HSE06-D3(BJ)": -0.51, "ωB97M-V": -0.38, "spread": "0.13 eV (25%)"}, "vibrations": "calculated", "log10_prefactor_per_second_at_250_C": 12.8, "notes_on_the_results": {"doubts": ["By r²SCAN+rVV10 at 250 °C its product mostly falls back, so its rate rests on the assumed further step, and would be higher if that is quicker.", "Another proposed path, which might be lower, came to nothing in DFT."]}}, "log10_rate_of_the_fastest_reaction_per_site_per_second": {"r²SCAN+rVV10": [-9.8, -9.8, -10.4], "rev-vdW-DF2": [-10.8, -11.0, -11.4], "optB88-vdW": [-12.8, -10.7, -10.8], "HSE06-D3(BJ)": [-10.7, -9.8, -10.4], "ωB97M-V": [-11.7, -11.1, -11.5], "spread": [3.0, 1.3, 1.1]}}}, "inhibitor_layers": {"TiN(100)": {"form": "a layer of C₅H₈N from BuCN, held by N–Ti and C–Ti bonds (BuCN → C₅H₈N* + ½ H₂)", "molecules_in_the_cell": 5, "molecules_per_nm2": 2.8, "height_Å": 5.3, "bonds_to_the_face": {"C–Ti": {"for_each_molecule": 1.0, "mean_Å": 2.38}, "N–Ti": {"for_each_molecule": 1.0, "mean_Å": 2.2}}, "share_of_the_face_hidden_from_above": 0.88, "widest_opening_from_above_Å": 2.0, "widest_opening_with_one_missing_Å": 5.2, "energy_of_adding_the_first_eV": {"r²SCAN+rVV10": -1.24, "rev-vdW-DF2": -0.95, "optB88-vdW": -1.12, "spread": "0.29 eV (23%)"}}, "SiO₂": {"no_layer": "No layer was built, since by r²SCAN+rVV10 the whole molecule leaves within a second even at 100 °C, and no reaction that was found would leave a lasting product within an hour at 1 kPa and up to 400 °C."}}, "precursor_on_a_layer_with_one_molecule_missing": {"TiN(100)": {"note": "These take the layer as given, though r²SCAN+rVV10 doesn't show it to stay at 150 °C.", "cell": "1.78 nm², with 216 atoms in the slab and its layer, 2×2 k-points and a cutoff of 540 eV", "not_searched": ["The clean face's reaction Ru(tmm)(CO)₃ → C₇H₅O₃Ru* + H*, by C–H scission, with the H going to the face's N wasn't searched here.", "The clean face's reaction Ru(tmm)(CO)₃ → RuC₇H₆O₃*, with new covalent bonds wasn't searched here.", "The products of scission of its Ru–CO bond didn't keep their bonds as DFT relaxed them."], "whole_molecule": {"held_by": "bonding of its C to the face's Ti and bonding of its O to the face's Ti", "shortest_distances_Å": {"its O to the face's Ti": 2.15, "its C to the face's Ti": 2.16}, "height_of_its_Ru_above_the_undisturbed_layer's_highest_heavy_atom_Å": -1.5, "bader_charge_of_the_bound_molecule_e": -1.11, "binding_energy_eV": {"r²SCAN+rVV10": -1.39, "rev-vdW-DF2": -0.92, "optB88-vdW": -1.26, "spread": "0.47 eV (34%)"}, "vibrations": "estimated", "desorption": {"log10_prefactor_per_second_at_250_C": 18.9, "log10_rate_constant_per_second": {"r²SCAN+rVV10": [3.2, 6.2, 8.3], "rev-vdW-DF2": [8.9, 10.8, 12.1], "optB88-vdW": [4.8, 7.5, 9.3], "spread": [5.7, 4.6, 3.8]}}}, "fastest_reaction_by_r²SCAN+rVV10_at_250_C": {"equation": "[C₅H₈N]* + Ru(tmm)(CO)₃ → [C₅H₈N]Ru(tmm)(CO)₂* + CO, where the inhibitor's group is in square brackets", "doubts": ["Its way in between the inhibitors wasn't followed all the way from the gas, and may have a higher point.", "Some of these results are doubtful; see the notes after them."], "sort": "an attack at a lone pair of the inhibitor's N", "lengths_at_its_top_Å": {"Ru–C, parting": 2.7, "Ru–N, forming": 2.92}, "barrier_eV": {"r²SCAN+rVV10": 2.41, "rev-vdW-DF2": 2.06, "optB88-vdW": 2.06, "spread": "0.35 eV (15%)"}, "top_eV": {"r²SCAN+rVV10": 1.01, "rev-vdW-DF2": 1.14, "optB88-vdW": 0.8, "spread": "0.34 eV (34%)"}, "reaction_energy_with_the_by_product_in_the_gas_eV": {"r²SCAN+rVV10": 0.43, "rev-vdW-DF2": 0.57, "optB88-vdW": 0.31, "spread": "0.26 eV (60%)"}, "desorption_barrier_of_the_by_product_eV": "The products lie under 0.1 eV higher apart than where the path ended, which may be a strained state.", "vibrations": "estimated", "log10_prefactor_per_second_at_250_C": 13.6, "notes_on_the_results": {"doubts": ["Its saddle wasn't followed down to the reactants and the products."]}}, "log10_rate_of_the_fastest_reaction_per_site_per_second": {"r²SCAN+rVV10": [-14.8, -11.5, -9.8], "rev-vdW-DF2": [-15.3, -12.7, -10.8], "optB88-vdW": [-11.4, -9.4, -8.1], "spread": [3.9, 3.3, 2.7]}}}, "comparison": {"about": "These are calculated steps on ideal slabs, and no forecast of whether or where a film grows, even where the methods agree. A rule that we built on such steps called 22 of 50 published cases of selective deposition rightly (44%), where always saying “no selectivity” gets 25. What follows comes from the same states as the rates above. The precursor's uptake is how often an empty site gains it for at least a second. Where the bound molecule stays that long, every collision is assumed to count, less any that a calculated saddle before that state turns back. Otherwise it's the collisions times the chance of its likeliest reaction that leaves its central atom there. It has a range where a product can fall back or carry that atom off, or where the whole molecule, if it ignored its neighbours, would fill most sites but leaves within a second, as the further step that uses that state up takes a second or no time. Where r²SCAN+rVV10 has a by-product leave within that second, its calculated exit is the further step, and gives no range. By our own criterion the inhibitor stays where a lone molecule takes the layer's form within 100 s at 100 Pa, and then can't return to the gas within a second. A form that loses an H to a metal, or an acidic one to a bare metallic nitride's N or a metal's adsorbed O (whose hop to the metal is assumed), stays instead unless it's over 0.2 eV uphill in free energy, with that H adsorbed or gone as H₂ at 0.1 Pa, and always where we lack the H's energy. The layer is then taken to be complete, unless heat removes one of its molecules, or takes one over the top of a scission on a metal (other than a β hydrogen's), within a second, which may only thin it, and the precursor then has no rate. Nor has it where a form that wouldn't last crosses such a top, or loses one of two fragments other than H, sooner than it returns to the gas. Otherwise, where no form stays the surface is taken to be clean, though a few molecules may still break there, and where only another form does, whose layer wasn't calculated, the precursor has no rate. A layer is full by our own cut-off on what a further molecule gains, and a missing molecule's site is as it was before the inhibitor came. Further bonds, cross-links and reactions of a molecule's leftover ligands are left out, and only a few sorts of loss were searched. A form that has given off a by-product is assumed not to return, though on a hydroxylated oxide it might, by taking a neighbouring OH's proton.", "the_inhibitor's_fate": {"TiN(100)": {"note": "These leave out its decomposition, which has no calculated rate.", "rev-vdW-DF2": ["reacts too slowly to stay", "reacts too slowly to stay", "reacts too slowly to stay"], "optB88-vdW": ["reacts too slowly to stay", "reacts too slowly to stay", "reacts too slowly to stay"]}, "SiO₂": {"r²SCAN+rVV10": ["doesn't stay", "doesn't stay", "doesn't stay"], "rev-vdW-DF2": ["doesn't stay", "doesn't stay", "doesn't stay"], "optB88-vdW": ["doesn't stay", "doesn't stay", "doesn't stay"], "HSE06-D3(BJ)": ["doesn't stay", "doesn't stay", "doesn't stay"], "ωB97M-V": ["reacts too slowly to stay", "doesn't stay", "doesn't stay"]}}, "log10_of_the_precursor's_uptake_on_TiN(100)_over_that_on_SiO₂": {"without the inhibitor": {"r²SCAN+rVV10": ["6.8 to 8.0", "3.2 to 9.5"], "rev-vdW-DF2": ["5.3 to 7.1", "2.6 to 7.3", "0.3 to 8.0"], "optB88-vdW": [4.2, "1.8 to 5.7", "-0.4 to 6.8"]}}, "at_250_C": {"the inhibitor": "By r²SCAN+rVV10, on TiN(100) the inhibitor stays unless it decomposes, and on SiO₂ it doesn't stay. On TiN(100) the layer's form lasts only if the H that it loses is carried off. On TiN(100) no rate is given for the layer's loss by heat or H₂. By rev-vdW-DF2 and optB88-vdW, on TiN(100) it reacts too slowly to stay.", "without the inhibitor": "By r²SCAN+rVV10, on TiN(100) the precursor is taken up by reacting (Ru(tmm)(CO)₃ → Ru(tmm)(CO)₂* + CO*), at about 10^3 s⁻¹, or at about 10^4 s⁻¹ if the product of another path (Ru(tmm)(CO)₃ → RuC₇H₆O₃*, with new covalent bonds), which can fall back, is used up at once. On SiO₂ the precursor is taken up by reacting (O–H* + Ru(tmm)(CO)₃ → O–Ru(CO)₃(tmm·H)*), at about 10^-4 s⁻¹. Its calculated uptake is at least tenfold faster on TiN(100) by all 3 methods."}}, "run_times": {"about": "Measured hours of all the calculations that this pair draws on, most of which other records share. A card is a GPU.", "programs": ["dft", "dft", "PET-MAD-S 1.6.0", "dft-python", "simple-dftd3 1.7"], "r²SCAN+rVV10": {"core_hours": 1321.92}, "rev-vdW-DF2": {"core_hours": 145.83}, "optB88-vdW": {"core_hours": 175.84}, "HSE06-D3(BJ)": {"core_hours": 11.0, "card_hours": 0.05}, "ωB97M-V": {"core_hours": 21.62, "card_hours": 0.12}, "searches, and other runs": {"core_hours": 508.33, "card_hours": 0.25}}}